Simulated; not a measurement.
{"formula": "Na3Mg2PaTe6", "space_group": "C2/m", "property": "spin–orbit splittings at the band edges", "method": {"name": "r²SCAN with spin–orbit coupling", "program": "dft", "known_error": "In our tests on 11 semiconductors with no atom heavier than tellurium, r²SCAN's split-off energies were typically 5% under the measured ones (in Carrier and Wei, arXiv:cond-mat/0403409), while its gaps are usually too narrow, and its spin splittings have had only one test against measurement (Sakano et al., arXiv:1205.3005)."}, "notes": ["The bands, and so the gap, were made self-consistent with spin–orbit coupling, with no atom moved.", "The crystal has an inversion, which with time reversal keeps every level twofold, so no band's spins are split.", "Coordinates of k are in the reciprocal axes of the conventional cell.", "The remaining notes are on the crystal's structure and ground state.", "Few compounds of Pa have been made, so a missing competing phase is likelier than usual.", "The gap in r²SCAN+rVV10 is typically 20 to 30% too narrow, by our tests.", "With spin–orbit coupling a gap in r²SCAN+rVV10 is usually too narrow, so it needn't be nearer the real one than the gap without."], "structure": {"cell": {"a": 7.423, "b": 12.849, "c": 7.829, "beta": 108.43}, "sites": [["Na", "2a", 0, 0, 0], ["Na", "4g", 0, 0.3351, 0], ["Mg", "4h", 0, 0.167, 0.5], ["Pa", "2d", 0, 0.5, 0.5], ["Te", "4i", 0.2397, 0, 0.7266], ["Te", "8j", 0.2435, 0.3322, 0.7281]], "relaxed_in": "r²SCAN+rVV10", "starting_structure": "a calculated one from the Alexandria database"}, "values": {"r²SCAN_gap_without_the_coupling_eV": 1.28, "r²SCAN_gap_with_the_coupling_eV": 1.1, "valence_top_at": "near k = (0.33, 1, −0.29)", "conduction_bottom_at": "near k = (0.17, 0, 0.42)", "valence_spin_splitting_meV": 0, "valence_spin_splitting_coefficient_α_eV_Å": 0, "conduction_spin_splitting_meV": 0, "conduction_spin_splitting_coefficient_α_eV_Å": 0}, "ground_state": {"method": "r²SCAN+rVV10", "program": "dft", "energy_above_hull_meV_per_atom": 0, "magnetic_order": "none"}, "notes_on_the_results": {"notes": ["Without the coupling, neither edge is a threefold level that lies clear of the other bands, so no split-off energy is given."]}, "run_times": {"this_property": ["r²SCAN single point, 2 runs (12 atoms): 16 s (3×3×3 k-mesh) and 40 s (5×5×5 k-mesh) on 4 vCPUs (Intel Xeon).", "r²SCAN single point with band energies (12 atoms, 3×3×3 k-mesh, bands at 70 k-points): 16 s on 16 vCPUs (Intel Xeon).", "r²SCAN single point with band energies, 2 runs (12 atoms, 3×3×3 k-mesh): 29 s (bands at 31 k-points) and 29 s (bands at 22 k-points) on 4 vCPUs (Intel Xeon).", "r²SCAN+SOC single point with band energies (12 atoms, 3×3×3 k-mesh, with a search for the band edges over many further k-points): 24 s on 16 vCPUs (Intel Xeon).", "Together these used 18 vCPU-minutes."]}}